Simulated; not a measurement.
{"formula": "Al6C3N2", "space_group": "R-3m", "property": "pair of antisites", "of": {"defect": "C and N on each other's sites", "charge": 0}, "method": {"name": "r²SCAN supercell, relaxed in a fixed cell", "program": "dft", "known_error": "It wasn't checked against measurement; in seven tests a larger cell changed it by up to 0.34 eV, and may change it by more where the two atoms aren't neighbours or leave their sites."}, "notes": ["Two nearby atoms of unlike elements, from among C and N, were exchanged in a supercell of 99 atoms that repeats every 9.8 Å, and all atoms were relaxed in the fixed cell.", "An element's sites are numbered in the order in which the structure lists them."], "caution": "The crystal's structure or ground state is in some doubt; see the notes after the results.", "values": {"energy_to_exchange_two_nearby_atoms_eV": -0.98}, "structure": {"cell": {"a": 3.257, "c": 40.257}, "sites": [["Al", "6c", 0, 0, 0.0873], ["Al", "6c", 0, 0, 0.1893], ["Al", "6c", 0, 0, 0.3087], ["C", "3a", 0, 0, 0], ["C", "6c", 0, 0, 0.1349], ["N", "6c", 0, 0, 0.2636]], "relaxed_in": "r²SCAN", "starting_structure": "a measured one from the Crystallography Open Database"}, "ground_state": {"method": "r²SCAN", "program": "dft", "energy_above_hull_meV_per_atom": 101, "magnetic_order": "none"}, "notes_on_the_results": {"notes": ["The cheapest pair is C2–N (3.23 Å), whose exchange takes −0.98 eV. Since that is below zero, the crystal is lower with some atoms exchanged than in this order.", "The mean distance to the atoms that were nearest to each site goes from 1.92 to 1.90 Å with N on C2's site (4 Al) and from 1.96 to 1.95 Å with C on N's site (4 Al).", "A learned potential (PET-OMat) gave DFT its first guess, and found no other low minimum by pushing the atoms around this pair, leaving aside any in which it goes back. A further pair was relaxed only with that potential, which puts C1–N (3.38 Å) higher, though it can misrank them. The relaxation kept any symmetry that the pair has, which may be all that stops its atoms from going back.", "The remaining notes are on the crystal's structure and ground state.", "The ground state's bands, in r²SCAN, touch or overlap only slightly, and that functional can close a real gap."]}, "run_times": {"this_property": ["The learned potential PET-OMat, relaxations of a supercell with an antisite pair (99 atoms, 2 defect positions): 50 s on 16 vCPUs (Intel Xeon).", "r²SCAN relaxation in a fixed cell, 2 runs (99 atoms, 15 k-points, 4 steps): 36 to 42 s each on 16 vCPUs (AMD EPYC).", "r²SCAN single point, 2 runs (11 atoms): 5 s (135 k-points) and 24 s (1,215 k-points) on 4 vCPUs (Intel Xeon Platinum 8488C).", "r²SCAN single point (99 atoms, 135 k-points): 2.5 min on 16 vCPUs (AMD EPYC).", "Together these used 76 vCPU-minutes.", "Its runs, timed or not, include those on the perfect crystal."]}}